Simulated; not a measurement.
{"formula": "Si3N4", "space_group": "P31c", "property": "point defect", "of": {"defect": "Ca on Si's site", "site": ["Si", "6c", 0.082, 0.5125, 0]}, "method": {"name": "HSE06 supercell at one k-point, with the atoms relaxed from where r²SCAN left them after a search in PBEsol, and corrected for its size, with r²SCAN's changes of energy in a larger supercell of 168 atoms", "program": "VASP 6.6.1, with our DFT code for the band gap and the permittivities, and pydefect 0.10.1 for the correction", "known_error": "This sort of defect wasn't checked systematically, but donors' levels deeper than 0.1 eV were 0.3 eV from measured ones on average, and anion vacancies' 0.5 eV; it binds localised holes less deeply than our study in r²SCAN, by up to 2 eV in the widest gaps; those tests had no larger supercell and no relaxation in the hybrid. This method failed a later check on impurities of many sorts, though it would have passed without the cases in Ge. It missed 11 of 52 measured levels, and we allowed at most a fifth. With each missed one put at a band edge, it was off by 17% of the gap on average, and a guess of mid-gap by 24%. That leaves out 54 more, which it hadn't settled or hadn't been run for. Of the 33 in hosts other than Ge it missed 2, and was off by 9%, against that guess's 24%."}, "notes": ["The remaining notes are on the crystal's structure and ground state.", "The gap in r²SCAN is typically 20 to 30% too narrow, by our tests."], "caution": "Some of these results are doubtful; see the notes after them.", "values": {"host_band_gap_eV": 6.13, "stable_charges": null, "transition_levels": [{"charges": "+4/+1", "above_valence_band_eV": null, "below_conduction_band_eV": null}, {"charges": "+1/-1", "above_valence_band_eV": null, "below_conduction_band_eV": null}, {"charges": "-1/-2", "above_valence_band_eV": 2.75, "below_conduction_band_eV": 3.38}], "capture_of_a_carrier": {"charge_before": -1, "captures": "electron", "zero_phonon_line_eV": 3.38, "relaxation_energy_eV": 0.98, "mean_phonon_energy_meV": 91, "huang_rhys_factor": 10.7, "classical_barrier_to_nonradiative_capture_eV": 1.48, "emission_peak_if_radiative_eV": 2.41, "emission_width_at_300_K_eV": 0.72}}, "structure": {"cell": {"a": 7.752, "c": 5.62}, "sites": [["Si", "6c", 0.082, 0.5125, 0], ["Si", "6c", 0.0863, 0.8329, 0.2921], ["N", "2a", 0, 0, 0.2927], ["N", "2b", "1/3", "2/3", 0.9444], ["N", "6c", 0.0034, 0.6852, 0.0386], ["N", "6c", 0.0455, 0.3902, 0.2727]], "relaxed_in": "r²SCAN", "starting_structure": "a calculated one from the Materials Project"}, "ground_state": {"method": "r²SCAN", "program": "our DFT code", "energy_above_hull_meV_per_atom": 0, "magnetic_order": "none"}, "notes_on_the_results": {"notes": ["Charges from +4 to −2 were calculated, in a supercell of 84 atoms whose images lie 9.6 Å apart. There, at one mean-value k-point, away from Γ, VASP relaxed 114 defect structures with PBEsol, and then, with r²SCAN, the best at each charge that the defect held. A relaxation stops, often at its first step in the second functional, once it is predicted to gain under 4 meV more in the first or 8 meV in the second, and that gain is counted. One that runs out of steps may have up to 50 meV left. The size correction (after Kumagai and Oba) uses a static permittivity of 7.6 to 7.8 by axis. Each of two sites of Si had its own search through the charges. The numbers here are for the site Si1, on which the defect costs least in PBEsol at a charge of −2.", "VASP then relaxed the perfect cell and eight of the defect's structures in HSE06, on the same lattice. The perfect cell's atoms moved by up to 0.01 Å, which gained 0.00 eV, and the defect's structures were given the same moves beforehand. The valence-band top is the perfect cell's highest level, moved by r²SCAN's step from its k-point to the true top, and the gap of 6.1 eV is HSE06's by our DFT code.", "With r²SCAN, VASP also relaxed the states that are stable or nearly so in a larger supercell, of 168 atoms whose images lie 13.4 Å apart, and corrected them likewise. That changed their energies by −0.62 eV at +4, +0.10 eV at +2, +0.07 eV at +1, −0.02 eV at −1 and −0.10 eV at −2. HSE06 wasn't run in that cell, and its energies at those charges are given the same changes.", "As the Fermi level rises through the gap, the defect's charge seems to go from +4 to +1, then −1, then −2. (+4/+1) isn't settled, and came out 0.64 eV above the valence-band top and 5.49 eV below the conduction-band bottom. It takes more than one electron at once (negative U), and there the charge +3 lies 0.81 eV higher and +2 lies 0.03 eV higher. (+1/−1) isn't settled: at a charge of 0, a further hole may well be held like the one before it, but this method can't show by how much. Whatever that state's energy, the charges +1 and −1 cross 0.93 eV above the valence-band top and 5.21 eV below the conduction-band bottom, so the acceptor level is at least that deep. The charge of +1 may not be stable at all, since the state at a charge of 0 may lie lower. (−1/−2) lies 2.75 eV above the valence-band top and 3.38 eV below the conduction-band bottom.", "Counting from the valence-band top, the study from r²SCAN's energies, in the same gap, has (+4/+2) unsettled at 0.33 eV; (+2/+1) at 0.67 eV; (+1/−1) unsettled at 0.75 eV; (−1/−2) at 3.13 eV. That study's energy at a charge of −1 isn't plain r²SCAN's, whose self-interaction tends to spread a carrier. The trapped hole's energy is taken from its orbital, as calculated in the same structure without that carrier. Not all of that study's levels are settled.", "At a charge of −2, it has 5 N at 2.24 to 2.57 Å, where Si had 4 N at 1.74 Å (of which 1 N is now 3.88 Å away), and lies 2.0 Å off the site. At a charge of −1, with one unpaired electron and 77% of the atoms' spin on one N, it has 5 N at 2.25 to 2.59 Å, where Si had 4 N at 1.74 Å (of which 1 N is now 3.97 Å away), and lies 2.0 Å off the site. At a charge of +1, with one unpaired electron and 77% of the atoms' spin on one N, it has 5 N at 2.25 to 2.54 Å, where Si had 4 N at 1.74 Å (of which 1 N is now 3.17 Å away), and lies 2.1 Å off the site, and one N atom has moved 1.0 Å off its site, and two N have formed a bond of 1.42 Å. At a charge of +4, it has 6 N at 2.30 to 2.74 Å, where Si had 4 N at 1.74 Å (of which 1 N is now 3.54 Å away), and lies 1.9 Å off the site, and 2 N atoms have moved 1.1 to 1.3 Å off their sites, and two N have formed a bond of 1.10 Å.", "The defect's own relaxation in HSE06 gained 0.35 eV at +4, 0.03 eV at +3, 0.05 eV at +2, 0.02 eV at +1, 0.01 eV at −1 and 0.01 eV at −2. With self-interaction taken out, the study in r²SCAN traps a hole 3.13 eV from the valence-band top, at a charge of −1. Methods can differ by half an eV or more on such a carrier, even on one structure.", "At a charge of −1 the defect can capture an electron from the conduction-band bottom, which frees 3.38 eV. The atoms then move, by 1.3 amu^½ Å in mass-weighted distance, and give 0.98 eV to phonons, so the emission peaks at 2.41 eV. Of that relaxation, 0.20 eV is the correction for the cell's size, mostly for the ions' polarisation beyond it. The motion and its forces are only those within the cell. By the forces that set off that motion, the phonons' mean energy is 91 meV, and so the Huang–Rhys factor is 11. That makes the band 0.70 eV wide at half its height in the cold, and 0.72 eV at 300 K. The two states' parabolas cross 1.5 eV up, which is the classical barrier to capture without light. Any error in HSE06's gap passes into these energies. Stiff modes rule the phonons' mean energy, so the Huang–Rhys factor is a lower bound. In our one test, HSE06 put the emission of C in GaN 0.6 eV too low.", "The levels on the other site are only for information, and are from r²SCAN's energies in the first supercell, counted from HSE06's valence-band top. On Si2 it costs 0.50 eV more in mid-gap, and has (+4/+1) at 0.44 eV; (+1/0) at 1.01 eV; (0/−1) at 1.85 eV; (−1/−2) at 2.07 eV.", "These further numbers aren't settled. A state at a charge of 0 isn't counted, since a carrier is held only weakly or loosely, and a distortion that wasn't calculated might trap it. If it is counted, then by HSE06's own states, at +4, +3, +2, +1, 0, −1 and −2, (+1/0) lies 0.81 eV above the valence-band top, and (0/−1) lies 1.05 eV above the valence-band top.", "At a charge of −2, −1 and +1 it has moved so far that it is really an interstitial beside a vacancy. This Ca has no valence electron left to give once the defect's charge is −2, so at +4 the further holes are on the host's atoms. Only the nearest neighbours are listed, so longer bonds may be left out. An element's sites are numbered in the order in which the structure lists them.", "HSE06 often makes so wide a gap too narrow, by a few tenths of an eV or, in the widest, by over 2 eV, so levels may lie further from one edge or both than is given, and one just inside the true gap may be missed.", "Another form of this crystal is 3 meV per atom lower, so this one may be unstable to a distortion that this supercell can't hold.", "This defect has no settled list of stable charges in r²SCAN or HSE06, so the functionals aren't compared on those, or on whether it has donor or acceptor levels. The one level that can be compared is (−1/−2): r²SCAN, HSE06 and DD-RSH-CAM put it 51%, 45% and 50% of the way up their gaps, and differ by 6% of the gap. Levels that aren't settled in r²SCAN or HSE06 are left out of this comparison, and the functionals may differ more on those. These results aren't independent: each hybrid starts from r²SCAN's structures and spins and tries no other charge, and r²SCAN takes HSE06's band edges.", "Across a series of dopants on Si's site in this crystal, r²SCAN, HSE06 and DD-RSH-CAM mostly agree on the trend of the levels that all three give as values. Among 11 dopants, 38 pairs of those levels have the same charges and lie at least 5% of the gap apart in some functional, and all three put 37 of these pairs in the same order. That leaves out any level that one of them doesn't settle, on which they may agree less. On whether a dopant can turn positive, negative, both or neither anywhere in the gap, they agree for 6 of the 7 whose stable charges all three give."]}, "run_times": {"this_property": ["Our DFT code, r²SCAN single point (28 atoms, 36 k-points): 8 s on 4 vCPUs (AMD EPYC).", "Our DFT code, HSE06 single point with band energies (28 atoms, 24 k-points, bands at 1 k-point): 51 s on 16 vCPUs (AMD EPYC).", "Our DFT code, r²SCAN single point with band energies (28 atoms, 80 k-points, bands at 4 k-points): 10 s on 4 vCPUs (AMD EPYC).", "Our DFT code, r²SCAN DFPT Γ-point phonons, permittivity and Born charges with their ground state (28 atoms, 36 k-points, further k-points of its own for the field's response): 52 s on 16 vCPUs (AMD EPYC).", "pydefect, finite-size charge corrections, 122 runs: 2 to 4 s each on 4 vCPUs (AMD EPYC), summing to 4.8 min.", "Its runs, timed or not, include those on the perfect crystal, and the semilocal search for the defect's structures."]}}